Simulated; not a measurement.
{"formula": "Sr3Fe2TiO9", "space_group": "P-3m1", "property": "band gap", "method": {"name": "HSE06, without phonons or spin–orbit coupling", "program": "dft", "known_error": "In our tests HSE06 and r²SCAN disagreed on which magnets are half-metals, as on Co₂MnSi and Co₂FeSi, and we have no test of one spin's gap against measurement."}, "notes": ["HSE06 exaggerates a metal's splitting of the spins, and can make a half-metal of one that really has no such gap, or no moments.", "The calculation keeps the crystal's symmetry, so it could miss a gap that needs orbitals or charges to order, or atoms to pair.", "The remaining notes are on the crystal's structure and ground state.", "r²SCAN+U can choose the wrong magnetic order, or give one to a crystal that really has none."], "caution": "The crystal's structure or ground state is in some doubt; see the notes after the results.", "values": {"band_gap_eV": 0.0, "gap_of_one_spin_eV": 2.22, "sizes_of_the_largest_moments_within_atomic_spheres_μB": {"Fe": 3.52}}, "structure": {"cell": {"a": 5.475, "c": 6.697}, "sites": [["Sr", "1a", 0, 0, 0], ["Sr", "2d", "1/3", "2/3", 0.3313], ["Fe", "2d", "1/3", "2/3", 0.8332], ["Ti", "1b", 0, 0, 0.5], ["O", "3e", 0.5, 0, 0], ["O", "6i", 0.1674, 0.8326, 0.6681]], "relaxed_in": "r²SCAN+U (U = 2.5 eV on Fe and 1.4 eV on Ti)", "starting_structure": "a calculated one from the Alexandria database"}, "ground_state": {"method": "r²SCAN+U", "program": "dft", "energy_above_hull_meV_per_atom": 14, "band_gap_eV": 0.0, "magnetic_order": "ferromagnetic"}, "notes_on_the_results": {"notes": ["The valence and conduction bands overlap, by at least 0.50 eV.", "It is a half-metal in HSE06: the minority spin has a gap of 2.22 eV, with the Fermi level about 0.5 eV above the gap's lower edge.", "In r²SCAN+U it is a half-metal too.", "The remaining notes are on the crystal's structure and ground state.", "The Fe ions lie on a symmetry axis and, by a rough count from the net moment, may have their d level partly filled, and no run started from a Jahn–Teller distortion that alternates from ion to ion. So r²SCAN+U could have missed a gap that needs such a distortion, or an order of the orbitals or charges.", "The crystal comes out as a metal with its U, which suits insulators: a U favours moments, and an order of charges or orbitals that would open a gap can be missed."]}, "run_times": {"this_property": ["HSE06 single point with band energies, 2 runs (15 atoms, 100 k-points, bands at 9 k-points, spin-polarised): 67 to 72 s each on 16 vCPUs (AMD EPYC).", "PBEsol+U single point, 6 runs (15 atoms, 18 k-points, spin-polarised): 7 to 15 s each on 4 vCPUs (AMD EPYC), summing to 68 s.", "PBEsol+U search for the lowest filling of the orbitals (15 atoms, 18 k-points, spin-polarised, light settings): 68 s on 4 vCPUs (AMD EPYC).", "Together these used 46 vCPU-minutes."]}}